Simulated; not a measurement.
{"formula": "Hf4CoGa", "space_group": "I422", "property": "orbital make-up of the electronic states", "method": {"name": "r²SCAN, with Löwdin's projections of the states", "program": "our DFT code", "known_error": "In our tests on 61 crystals, our DFT code and VASP agreed within 0.05 eV on a centre and 1 point on a share nine times in ten, but another choice of orbitals often changes a share by 10 to 60% of itself, and typically moves a centre by 0.1 eV, or by 0.3 for an early metal's d and 0.7 for a metal's p."}, "notes": ["Our DFT code projects the states on free atoms' orbitals, made orthogonal by Löwdin's method, and our own script averages over energy, so counts and shares are approximate.", "A shell's centre is the mean energy of the middle 80% of its filled states, over all its element's atoms, and its marks are the means around their 10% and 90% points. Its count includes its share of the bonds, so a formally empty shell has one too.", "Energies are from the Fermi level, and states are counted down to −12 eV, or −17 for Hf 5d, Ga 4s and Ga 4p. A shell may have gaps between its marks, so its centre is a mean and needn't be a level. Weight in a distant band can pull a mark far out, and the centre too.", "Densities of states are of both spins, and are converged to about 5%, except beside narrow peaks and in dips. Those at the Fermi level are averaged over about 0.1 eV, so beside a steep edge they take in its tail.", "The rest of the states lies in shells that aren't named, such as most elements' outer s, or in no orbital, as between the atoms. Most metals' empty p shells aren't projected on, so their neighbours' counts and shares take in part of that weight.", "These states are calculated without spin–orbit coupling, which would split Hf 5d.", "The remaining notes are on the crystal's structure and ground state.", "r²SCAN puts the magnetic metals Cr, Fe and Co too low in energy beside many of their compounds, so one that has been made can seem unstable, most of all where that element is among its competing phases.", "r²SCAN can give a metal moments that are too large, or that the real one lacks, and can choose the wrong order."], "caution": "The crystal's structure or ground state is in some doubt; see the notes after the results.", "structure": {"cell": {"a": 6.532, "c": 5.254}, "sites": [["Hf", "8j", 0.1605, 0.6605, 0.25], ["Co", "2a", 0, 0, 0], ["Ga", "2b", 0, 0, 0.5]], "relaxed_in": "r²SCAN", "starting_structure": "a calculated one from the Open Quantum Materials Database"}, "values": {"filled_shells": {"Hf 5d": {"electrons_per_atom": 3.0, "centre_eV": -1.58, "lower_mark_eV": -4.2, "upper_mark_eV": -0.3}, "Co 3d": {"electrons_per_atom": 7.8, "centre_eV": -2.06, "lower_mark_eV": -3.2, "upper_mark_eV": -0.8}, "Ga 4s": {"electrons_per_atom": 1.1, "centre_eV": -7.12, "lower_mark_eV": -8.3, "upper_mark_eV": -3.2}, "Ga 4p": {"electrons_per_atom": 2.6, "centre_eV": -2.68, "lower_mark_eV": -5.1, "upper_mark_eV": -0.6}}, "states_at_the_fermi_level_per_eV_per_atom": 0.73, "mean_states_per_eV_per_atom_in_ranges_from_the_fermi_level": {"−1.5 to 0 eV": 1.15, "−0.3 to 0 eV": 0.94, "0 to 0.3 eV": 0.99, "0 to 1.5 eV": 0.78}, "shares_at_the_fermi_level_percent": {"Hf 5d": 71, "Co 3d": 14, "Ga 4p": 5, "the rest": 10}, "states_at_the_fermi_level_per_eV_per_atom_of_its_element": {"Hf 5d": 0.78, "Co 3d": 0.62, "Ga 4s": 0.015, "Ga 4p": 0.22}}, "ground_state": {"method": "r²SCAN", "program": "our DFT code", "energy_above_hull_meV_per_atom": 92, "magnetic_order": "ferromagnetic"}, "notes_on_the_results": {"notes": ["Within 1.5 eV of the Fermi level the density of states, per eV and atom and averaged over about 0.1 eV, is highest (1.52) at −0.80 eV. It stays above half of that from −2.78 to −0.03 eV, which reaches beyond those 1.5 eV. Within 1.5 eV of the Fermi level it is lowest (0.35) at +1.25 eV.", "The remaining notes are on the crystal's structure and ground state.", "Another structure of this formula, one from Alexandria in space group P4/mcc, lies 42 meV per atom below the crystal."]}, "run_times": {"this_property": ["Our DFT code, r²SCAN single point with density of states (6 atoms, 9×9×9 k-mesh, 16×16×16 k-mesh for the density of states, spin-polarised): 63 s on 16 vCPUs (AMD EPYC)."]}}